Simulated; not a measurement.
{"formula": "Y2ScInN", "space_group": "P4/mmm", "property": "optical response and colour of a metal", "method": {"name": "r²SCAN", "program": "dft", "known_error": "In our tests on 21 metals, its reflectance near 633 nm missed the measured one by 4 percentage points in the median, but by 19 to 28 in copper, TiN and AuAl₂, and in an earlier test by 38 in VN."}, "notes": ["The spectrum is that of independent particles, without local fields or spin–orbit coupling. The free electrons' damping isn't calculated, but taken as 0.1 eV. The transitions between bands are smeared by 0.1 eV, and their lifetimes, which would smooth peaks and dips, are left out.", "A reflectance is a flat surface's at normal incidence, and the colour is that of its mirror reflection in daylight. They and ε are means over polarisations. The film is free-standing and has that mean ε, and the sunlight is AM1.5G. The sphere is far smaller than the wavelength, and a value for a range is a mean over photon energy.", "The lowest plasmon is taken as the first energy at which ε₁ rises through zero with an ε₂ under 2, or under 5 if that zero is sharp. The strongest peak of energy loss can lie far higher."], "structure": {"cell": {"a": 4.802, "c": 4.503}, "sites": [["Y", "2e", 0, 0.5, 0.5], ["Sc", "1a", 0, 0, 0], ["In", "1c", 0.5, 0.5, 0], ["N", "1b", 0, 0, 0.5]], "relaxed_in": "r²SCAN", "starting_structure": "a calculated one from the Alexandria database"}, "values": {"unscreened_plasma_energy_of_free_electrons_eV": 3.01, "least_unscreened_plasma_energy_over_polarisations_eV": 2.95, "polarisation_of_plasmon_and_onset": "none, as they are those of the mean ε", "lowest_plasmon_eV": 0.65, "interband_onset_eV": 0.86, "width_of_clear_window_above_plasmon_eV": 0.21, "reflectance_percent": {"450 nm": 49, "550 nm": 50, "633 nm": 56, "650 nm": 54}, "permittivity_at_633_nm": {"ε1": 7.7, "ε2": 28}, "interband_ε2": {"0.5 eV": 0.0, "0.75 eV": 0.19, "1 eV": 3.3, "1.25 eV": 15, "1.5 eV": 21, "2 eV": 28, "3 eV": 13, "5 eV": 6.0}, "colour_CIELAB": {"L*": 77, "a*": 5, "b*": 3, "C*": 6}, "sunlight_absorbed_by_an_opaque_piece_percent": 52, "daylight_through_a_10_nm_film_percent": 24, "width_of_hyperbolic_range_eV": 0.0, "absorption_of_a_small_sphere_in_water_um2_per_um3": {"400 to 700 nm": 15, "700 to 1350 nm": 2.9}, "mean_interband_ε2_from_800_to_2500_nm": 7.8}, "ground_state": {"method": "r²SCAN", "program": "dft", "energy_above_hull_meV_per_atom": 23, "magnetic_order": "none"}, "notes_on_the_results": {"notes": ["The free electrons' plasma energy is 3.01 eV (3.0 across c and 2.9 along c). With the transitions between bands, the lowest plasmon lies at 0.65 eV, where the mean ε₁ rises through zero and ε₂, with the free electrons' part, is 3.2. With such a loss a zero counts only if its width is under a fifth of its energy, and this one's width is 0.08 eV, which depends on the assumed damping. By axis, the lowest plasmons are: 0.68 eV across c and 0.62 eV along c.", "Up to 8 eV, the mean ε₂ of the transitions between bands has a local peak of 28 at 2.0 eV. It first reaches 1 at 0.86 eV. It stays under 1 from the plasmon up to 0.86 eV, which is a clear window of 0.21 eV.", "At 633 nm, depending on the polarisation, it reflects 57% across c and 53% along c, a contrast of 5 points by the unrounded values.", "Between 0.5 and 5 eV, a small sphere of it in water absorbs with its most prominent peak at 0.63 eV, where its cross-section for each volume is 15 μm² per μm³ and ε is −3.4 + 3.6i for the polarisation that absorbs most. By 5 eV that cross-section has risen further, to 74. The sphere's plasmon needs ε₁ near −3.5 and a small ε₂.", "From 3.93 eV to 6.20 eV, ε₁ is negative for one polarisation and positive for another, and that is the widest of several such stretches. But to count as hyperbolic it has to be larger in size than ε₂ in both, and no such range is 0.05 eV wide. Within that stretch it comes nearest at 5.09 eV, where ε is −1.8 + 5.4i across c and 2.1 + 6.5i along c."]}, "run_times": {"this_property": ["r²SCAN single point with independent-particle optics (5 atoms, 588 k-points, 294-point k-mesh for the optics, 73 bands, k·p interpolation between the k-points): 33 s on 4 vCPUs (AMD EPYC)."]}}